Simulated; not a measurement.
{"formula": "ThCu2", "space_group": "P6/mmm", "property": "relaxed structure and formation energy", "method": {"name": "r²SCAN", "program": "our DFT code", "known_error": "On alloys and other crystals with few anions or none in our tests, it missed measured formation enthalpies by 0.05 eV per atom and volumes by 1.5% on average. Its competing phases and elements may have used any of our builds. Put on one zero, their energies agreed within 0.13 meV per atom in nine of ten, but about one magnetic run in fifty ended in another state."}, "notes": ["A learned potential took the relaxation's first steps, and DFT finished it. No distortion of lower symmetry was looked for, except any that an order of spins or orbitals brings, so the crystal may be unstable against one.", "The values with spin–orbit coupling rest on a further run, with no atom moved. All the others leave it out. In our tests on ThN and ThTe, the coupling raised the formation energy by 0.01 eV per atom in our DFT code, but by 0.06 and 0.03 in VASP.", "The hull is built from a list of measured and predicted phases of these elements, in the same method. Most of those were relaxed by a learned potential and then loosely by DFT, which in a few left the potential's cell as it was.", "In our tests the cohesive energies of 22 transition metals missed by 0.4 eV per atom on average, and a compound carries its elements' errors in proportion.", "In our tests the cohesive energies of Th to Cm missed by up to 1 eV per atom.", "The states at the Fermi level are averaged over about 0.1 eV.", "The formation energy is relative to fcc Th and fcc Cu.", "Thorium has no stable isotope, so this crystal is radioactive."], "caution": "Some of these results are doubtful; see the notes after them.", "structure": {"cell": {"a": 4.357, "c": 3.502}, "sites": [["Th", "1a", 0, 0, 0], ["Cu", "2d", "1/3", "2/3", 0.5]], "relaxed_in": "r²SCAN", "before_relaxation": {"source": "a measured one from the Crystallography Open Database", "space_group": "P6/mmm", "cell": {"a": 4.387, "c": 3.472}, "sites": [["Th", "1a", 0, 0, 0], ["Cu", "2d", "1/3", "2/3", 0.5]]}}, "values": {"formation_energy_eV_per_atom": -0.185, "energy_above_hull_meV_per_atom": 0, "cohesive_energy_eV_per_atom": 4.76, "band_gap_eV": 0.0, "states_at_fermi_level_per_eV_per_atom": 0.61, "unenhanced_sommerfeld_coefficient_mJ_per_K2_per_mol_of_atoms": 1.44, "density_g_per_cm3": 10.36, "volume_Å3_per_atom": 19.19, "magnetic_order": "none", "formation_energy_with_spin_orbit_eV_per_atom": -0.196, "band_gap_with_spin_orbit_eV": 0.0, "states_at_fermi_level_with_spin_orbit_per_eV_per_atom": 0.67, "dimensions_of_bonding": 3, "is_polar": false, "nearest_neighbours_Å": {"Cu–Cu": 2.52, "Th–Cu": 3.06}, "neighbours": {"Th": "12 Cu at 3.06 Å and 2 Th at 3.50 Å", "Cu": "3 Cu at 2.52 Å and 6 Th at 3.06 Å"}, "lowest_mixture_of_other_formulas": [{"formula": "Th2Cu3", "space_group": "Cmcm", "share_of_atoms": 0.556, "formation_energy_eV_per_atom": -0.154, "structure_is_from": "Alexandria"}, {"formula": "ThCu3", "space_group": "Cmcm", "share_of_atoms": 0.444, "formation_energy_eV_per_atom": -0.152, "structure_is_from": "Alexandria"}], "energy_above_that_mixture_meV_per_atom": -31}, "measured": ["Measured at an unlisted temperature: a = 4.387 Å and c = 3.472 Å (Brown, Acta Crystallographica 14, 860, 1961; COD 2310351). The relaxed volume is 0.5% smaller.", "Measured: volume 19.29 Å³/atom (diffraction)."], "repeats": [{"of": "relaxation and ground state", "report": ["VASP relaxed ThCu₂ again in r²SCAN, from our DFT code's structure but with its own starting spins, with VASP's own PAW files and energies of the elements. Our DFT code's values are in brackets.", "It has space group P6/mmm, with a = 4.355 Å (4.357 Å), c = 3.508 Å (3.502 Å).", "Formation energy: −0.184 eV per atom (−0.185).", "Volume: 19.21 Å³ per atom (19.19).", "Gap: 0.00 eV (0.00)."], "run_times": {"this_calculation": ["The learned potential PET-OMat, finite-difference Hessian to precondition DFT's relaxation, 2 runs (3 atoms): 9 to 10 s each on 4 vCPUs (Intel Xeon)."]}}], "notes_on_the_results": {"notes": ["Learned potentials relaxed some other structures of this formula and put them higher, and DFT didn't calculate them, so one may still be lower.", "No lower state came from starting with parallel or opposed spins."]}, "run_times": {"relaxation_and_ground_state": ["Our DFT code, r²SCAN single point, 9 runs: from 4 s (3 atoms, 640 k-points, light settings) to 21 s (6 atoms, 320 k-points, spin-polarised, light settings) on 4 vCPUs (AMD EPYC), summing to 86 s.", "Our DFT code, r²SCAN relaxation (3 atoms, 810 k-points, 6 steps): 10 s on 4 vCPUs (AMD EPYC).", "Our DFT code, r²SCAN relaxation (3 atoms, 4,275 k-points, 6 steps): 9 s on 16 vCPUs (AMD EPYC).", "Our DFT code, r²SCAN single point with band energies (3 atoms, 891 k-points, bands at 290 k-points): 8 s on 4 vCPUs (AMD EPYC).", "Our DFT code, r²SCAN single point with density of states (3 atoms, 2,704 k-points): 10 s on 4 vCPUs (AMD EPYC).", "Our DFT code, r²SCAN+SOC single point with density of states (3 atoms, 2,704 k-points): 12 s on 16 vCPUs (AMD EPYC).", "Together these used 13 vCPU-minutes."]}}